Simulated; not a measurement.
{"formula": "YVO3", "space_group": "Pnma", "property": "barrier to an ion's migration", "of": {"ion": "O", "charge": -2, "mechanism": "vacancy", "path": "the easiest"}, "method": {"name": "r²SCAN+U (U = 1 eV on V) in a supercell, on paths from nudged elastic bands in the learned potential PET-OMat", "program": "The DFT code, with UPET 0.3.1 and ASE 3.30 for the paths", "known_error": "For doubly charged ions in magnets we have compared only two barriers with measurements, and r²SCAN+U was within the measured range for Co in CoO, and 0.4 eV above it for Ni in NiO, where half of that came from a saddle that ended in a higher electronic state."}, "notes": ["The search ran in the learned potential PET-OMat, in a supercell of 80 atoms that repeats every 10.5 Å, with the crystal's lattice held. The vacancy is made by removing O²⁻, against a uniform background charge.", "The remaining notes are on the crystal's structure and ground state.", "In our tests on oxides, the gap in r²SCAN with a U missed measured ones by 0.5 eV on average, and was about as often too wide as too narrow.", "r²SCAN+U can choose the wrong magnetic order, or give one to a crystal that really has none."], "values": {"barrier_eV": null}, "structure": {"cell": {"a": 5.683, "b": 7.534, "c": 5.273}, "sites": [["Y", "4c", 0.0711, 0.25, 0.4808], ["V", "4a", 0, 0, 0], ["O", "4c", 0.4559, 0.25, 0.6141], ["O", "8d", 0.189, 0.5567, 0.695]], "relaxed_in": "r²SCAN+U (U = 1 eV on V)", "starting_structure": "a measured one from the Crystallography Open Database"}, "ground_state": {"method": "r²SCAN+U", "program": "dft", "energy_above_hull_meV_per_atom": 0, "magnetic_order": "ferromagnetic"}, "notes_on_the_results": {"notes": ["No barrier is given, since with the charge of O as a simple ion, the vacancy's supercell has no gap left, so either that isn't its charge or the supercell is too small.", "As the potential relaxes it in this supercell, without DFT, the vacancy is lowest at O1. It is 0.12 eV higher at O2. In r²SCAN+U, O2 is the lowest, and O1 is 0.19 eV higher.", "Energies are counted from the vacancy's lowest form, and the potential's values, in the same supercell, are in brackets. Those values and all of the potential's other figures below come from structures that the potential relaxed and DFT didn't. The potential's figures are counted from its own lowest form, which it puts 0.12 eV below the one that is lowest in r²SCAN+U. The vacancy's hop calculated in r²SCAN+U is one from O2 to O2, of 2.86 Å, with its saddle at 0.72 eV (1.27).", "The potential's own energies, on structures that it relaxed and DFT didn't, give 1.27 eV in this supercell. Taken as they stand, DFT's give a path along c at 0.72 eV. That figure fails a check, so it may be far off, and doesn't count as a value.", "In the supercell the potential has 1.27 eV for the saddle that limits its own easiest path, and on the same structures, with no atom moved, a second potential, MACE-MPA-0, has 0.91 eV."]}, "run_times": {"this_property": ["The learned potential PET-OMat, relaxations and nudged elastic bands for a vacancy's hops, then single points of the smaller cell in MACE-MPA-0 (79 atoms, at least 9 paths, minima and saddles relaxed again with 319 atoms): 4.4 min on 16 vCPUs (AMD EPYC).", "The learned potential PET-OMat, finite-difference Hessian to precondition DFT's steps, 3 runs (79 atoms): 57 to 58 s each on 4 vCPUs (AMD EPYC), summing to 2.9 min.", "r²SCAN+U single point, 16 runs (79 atoms, 8 k-points, spin-polarised, charged cell): 56 s to 4.5 min each on 16 vCPUs (AMD EPYC), summing to 28 min.", "Together these used 8.9 vCPU-hours."]}}